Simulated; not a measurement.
{"material": "amorphous Zn₆₄Ge₃₀In₆ oxide", "nominal_atomic_percent": {"Ge": 12.88, "In": 2.58, "O": 57.08, "Zn": 27.47}, "how_its_cells_were_made": "The learned potential PET-MAD-S 1.6 cooled 6 melts of about 99 atoms (starting temperature 2900 to 3500 K) at 63 to 78 K/ps, with its pressure corrected to DFT's, to 45% of their starting temperature, and then to 300 K in a few ps. VASP, in r²SCAN+rVV10 without spin, then relaxed each glass's atoms and volume at 0 K. Springs kept the hot anions from pairing. So fast a quench leaves more disorder than a real glass has, and the composition may really crystallise or unmix.", "cell": "Number 4 of 6. One cell's values scatter about the glass's.", "atoms_in_the_cell": {"Ge": 13, "In": 2, "O": 57, "Zn": 28}, "structure": {"method": "A learned potential's quench, last relaxed in r²SCAN+rVV10 by our DFT code.", "cubic_cell_side_angstrom": 10.606, "positions_angstrom": {"Ge": [[4.15, 9.12, 9.57], [9.32, 8.99, 3.72], [6.43, 6.6, 7.37], [0.48, 2.45, 8.33], [6.38, 8.53, 4.88], [0.88, 6.68, 7.48], [4.22, 6.01, 10.33], [6.44, 1.55, 6.82], [1.89, 9.47, 1.39], [10.34, 7.44, 1.2], [2.01, 5.12, 2.04], [6.73, 10.54, 0.39], [9.03, 0.14, 7.54]], "In": [[7.44, 5.77, 0.06], [5.5, 2.86, 9.78]], "O": [[7.46, 5.27, 6.93], [7.69, 9.56, 4.23], [7.22, 7.78, 6.23], [1.64, 8.26, 7.5], [3.22, 4.03, 5.84], [1.01, 5.07, 3.56], [1.88, 2.98, 9.29], [9.71, 9.33, 8.25], [1.4, 0.85, 7.89], [0.79, 5.99, 5.87], [7.72, 2.75, 6.67], [8.2, 9.64, 0.19], [4.99, 9.43, 5.21], [9.15, 6.95, 10.56], [3.78, 1.71, 3.42], [9.94, 10.36, 2.9], [8.09, 4.94, 1.92], [8.26, 2.43, 3.86], [6.92, 7.12, 8.97], [10.1, 3.79, 9.28], [5.02, 2.05, 7.73], [4.13, 9.75, 7.97], [0.26, 9.02, 0.37], [5.52, 6.1, 0.91], [2.07, 3.41, 1.6], [4.08, 7.39, 9.32], [0.16, 3.18, 6.73], [8.64, 5.44, 4.5], [4.8, 6.33, 6.83], [1.43, 0.61, 1.46], [3.09, 7.46, 4.85], [2.64, 5.77, 0.43], [9.68, 0.47, 5.95], [6.95, 1.33, 9.98], [9.75, 6.55, 7.83], [7.27, 0.07, 7.36], [5.81, 1.44, 5.18], [0.67, 2.17, 4.34], [3.39, 9.4, 2.41], [4.53, 4.65, 9.25], [1.87, 5.58, 8.39], [0.35, 5.69, 1.23], [1.19, 7.97, 2.33], [2.73, 0.03, 5.7], [5.96, 7.37, 3.6], [10.18, 8.2, 4.98], [6.39, 0.46, 2.06], [3.52, 5.68, 2.88], [5.48, 9.36, 0.04], [9.21, 1.94, 1.22], [9.06, 7.67, 2.53], [5.81, 3.23, 1.41], [9.59, 1.4, 8.68], [7.38, 4.01, 9.59], [5.58, 4.47, 4.32], [4.15, 1.45, 10.59], [2.56, 9.5, 10.28]], "Zn": [[1.3, 4.11, 5.37], [1.05, 9.61, 8.78], [1.24, 7.19, 4.36], [3.5, 4.83, 7.6], [9.36, 2.41, 5.58], [5.17, 4.71, 2.4], [8.62, 2.54, 10.05], [7.26, 4.19, 5.27], [7.09, 0.84, 3.83], [7.63, 2.99, 2.0], [2.33, 1.9, 0.18], [3.79, 10.48, 4.09], [9.21, 6.65, 5.91], [8.52, 8.27, 9.28], [1.95, 2.01, 2.93], [4.46, 2.87, 4.84], [9.94, 1.72, 3.01], [7.46, 6.3, 3.17], [0.98, 0.65, 5.76], [8.81, 4.68, 8.16], [3.3, 8.72, 6.38], [3.39, 0.88, 7.46], [9.71, 0.01, 0.89], [4.76, 1.58, 1.79], [9.79, 5.01, 2.94], [3.96, 7.68, 3.07], [4.09, 5.73, 5.02], [1.09, 4.75, 9.98]]}}, "density": {"method": "The volume that VASP's r²SCAN+rVV10 gave after the learned potential's quench.", "known_error": "It was 4% from the measured density (root mean square) in 45 oxide glasses and dense films.", "g_per_cm3": 5.45}, "thermal_conductivity": {"method": "Calculated by the harmonic theory of Allen and Feldman, in r²SCAN+rVV10 without spin, by our plane-wave PAW DFT code. That relaxed the cell's atoms again at its volume, to 0.003 eV/Å, and found its force constants by perturbation theory, at 500 eV and Γ. They were interpolated to 4×4×4 wavevectors, with the long-ranged forces of the Born charges. A mode's diffusivity sums its couplings to the others by the heat flux, and we gave that sum's delta function a Gaussian's standard deviation of 0.98 meV, which is four spacings of the lower half of the modes. The modes have Bose–Einstein statistics, and the structure is frozen at every temperature. Anharmonicity, the long free paths of sound waves, any electrons' heat and a film's interfaces are left out.", "known_error": "It usually reads low, and it failed its check on films. For about 55 bulk oxide glasses at room temperature, it gave a median 0.8 of the measured value, and 0.65 to 1.1 for eight in ten. About a quarter of those were measured as diffusivities, which we multiplied by our own heat capacities. For 19 oxide and nitride films the median was 0.8 too, but that range was 0.5 to 1.6, and it predicted the changes between one laboratory's films no better than assuming none. In–Zn and In–Ga–Zn oxides read 0.45 to 0.75, and no oxide of Hf or Zr could be checked. Other temperatures are nearly unchecked, and the cold values can be much lower still, as Si₃N₄'s was at 100 K.", "at_300_k_w_per_m_k": 0.753, "along_x_y_and_z_at_300_k_w_per_m_k": [0.781, 0.696, 0.783], "by_temperature_w_per_m_k": {"100 K": 0.455, "150 K": 0.581, "200 K": 0.662, "250 K": 0.716, "300 K": 0.753, "400 K": 0.798, "500 K": 0.822, "600 K": 0.837}}, "dielectric_response": {"method": "Perturbation theory in r²SCAN+rVV10 by our DFT code, on a shifted 2×2×2 mesh, with the ions' part from the harmonic modes at Γ. One soft mode can dominate that part in a cell.", "known_error": "These weren't themselves checked against measurements. In 356 oxide cells both constants were a median 2% above those of a method in VASP, whose static constant erred by about 25% against measured oxides. That one was 1.6 to 1.8 times too high for five of nine films with much La or Zr, and only 0.4 to 0.6 of the four highest measured constants, those of Nb₂O₅, SrTa₂O₆, LaLuO₃ and a bismuth borate.", "electronic_dielectric_constant": 3.85, "static_dielectric_constant": 12.3, "mean_born_charges_e": {"Ge": 3.43, "In": 3.26, "O": -1.96, "Zn": 2.15}}, "run_times": ["r²SCAN+rVV10 relaxation, perturbation theory with a field and Allen–Feldman sums in our DFT code (100 atoms): 803 s on 16 vCPUs (AMD EPYC)."]}